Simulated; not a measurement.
{"formula": "Mg4Pt5Ga", "space_group": "P4/mmm", "property": "Bader charges", "method": {"name": "r²SCAN, with Bader's analysis of the density", "program": "our DFT code", "known_error": "In our tests on over 100 crystals, our DFT code's and VASP's mean charges of an element differed by 0.01 e in the median, and by about 0.3 e at most, in perchlorates, where our DFT code's match a calculation with all the electrons."}, "notes": ["Sites are numbered by element in the order of the structure's list, and are given only where an element's atoms differ by 0.05 e or more.", "A Bader charge is not an oxidation state: in a salt it's usually smaller, and in an alloy it also counts how the atoms share the space.", "Our own script averages the atoms' charges, and gives any maximum of the density on a bond between two like atoms of a non-metal or metalloid to those atoms.", "Electrons between the atoms, as in an electride, count as an atom's unless the density has a maximum there.", "The values leave out spin–orbit coupling."], "values": {"mean_charges_e": {"Mg": 1.62, "Pt": -1.48, "Ga": 0.9}, "charges_of_unlike_sites_e": {"Pt1": -1.63, "Pt2": -1.66, "Pt3": -1.22}, "mean_basin_volumes_Å3": {"Mg": 5.2, "Pt": 24.5, "Ga": 10.1}}, "structure": {"cell": {"a": 2.957, "c": 17.548}, "sites": [["Mg", "2g", 0, 0, 0.1002], ["Mg", "2g", 0, 0, 0.3008], ["Pt", "1c", 0.5, 0.5, 0], ["Pt", "2h", 0.5, 0.5, 0.2007], ["Pt", "2h", 0.5, 0.5, 0.4089], ["Ga", "1b", 0, 0, 0.5]], "relaxed_in": "r²SCAN", "starting_structure": "a calculated one from the Alexandria database"}, "ground_state": {"method": "r²SCAN", "program": "our DFT code", "energy_above_hull_meV_per_atom": 30, "magnetic_order": "none"}, "run_times": {"this_property": ["Our DFT code, r²SCAN single point with Bader charges (10 atoms, 576 k-points): 22 s on 4 vCPUs (AMD EPYC)."]}}